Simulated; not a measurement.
{"formula": "Sc3ZrBi4", "space_group": "Cmmm", "property": "orbital make-up of the electronic states", "method": {"name": "r²SCAN+rVV10, with Löwdin's projections of the states", "program": "our DFT code", "known_error": "In our tests on 61 crystals, our DFT code and VASP agreed within 0.05 eV on a centre and 1 point on a share nine times in ten, but another choice of orbitals often changes a share by 10 to 60% of itself, and typically moves a centre by 0.1 eV, or by 0.3 for an early metal's d and 0.7 for a metal's p."}, "notes": ["Our DFT code projects the states on free atoms' orbitals, made orthogonal by Löwdin's method, and our own script averages over energy, so counts and shares are approximate.", "A shell's centre is the mean energy of the middle 80% of its filled states, over all its element's atoms, and its marks are the means around their 10% and 90% points. Its count includes its share of the bonds, so a formally empty shell has one too.", "Energies are from the Fermi level, and states are counted down to −17 eV. A shell may have gaps between its marks, so its centre is a mean and needn't be a level. Weight in a distant band can pull a mark far out, and the centre too.", "Densities of states are of both spins, and are converged to about 5%, except beside narrow peaks and in dips. Those at the Fermi level are averaged over about 0.1 eV, so beside a steep edge they take in its tail.", "The rest of the states lies in shells that aren't named, such as most elements' outer s, or in no orbital, as between the atoms. Most metals' empty p shells aren't projected on, so their neighbours' counts and shares take in part of that weight.", "The d shell of Sc is wide enough to take in part of the neighbours' states, so its weight in the filled states and at the Fermi level can be too high.", "These states are calculated without spin–orbit coupling, which would split Bi 6p."], "structure": {"cell": {"a": 8.462, "b": 11.949, "c": 4.212}, "sites": [["Sc", "2a", 0, 0, 0], ["Sc", "4f", 0.25, 0.25, 0.5], ["Zr", "2b", 0.5, 0, 0], ["Bi", "4h", 0.2485, 0, 0.5], ["Bi", "4i", 0, 0.2493, 0]], "relaxed_in": "r²SCAN+rVV10", "starting_structure": "a calculated one from the Alexandria database"}, "values": {"filled_shells": {"Sc 3d": {"electrons_per_atom": 1.8, "centre_eV": -2.42, "lower_mark_eV": null, "upper_mark_eV": -0.8}, "Zr 4d": {"electrons_per_atom": 3.0, "centre_eV": -2.64, "lower_mark_eV": null, "upper_mark_eV": -0.6}, "Bi 6s": {"electrons_per_atom": 1.7, "centre_eV": -11.47, "lower_mark_eV": -12.1, "upper_mark_eV": -10.5}, "Bi 6p": {"electrons_per_atom": 3.9, "centre_eV": -3.01, "lower_mark_eV": -4.6, "upper_mark_eV": -1.6}}, "states_at_the_fermi_level_per_eV_per_atom": 0.36, "mean_states_per_eV_per_atom_in_ranges_from_the_fermi_level": {"−1.5 to 0 eV": 0.23, "−0.3 to 0 eV": 0.28, "0 to 0.3 eV": 0.52, "0 to 1.5 eV": 1.25}, "shares_at_the_fermi_level_percent": {"Sc 3d": 44, "Zr 4d": 37, "Bi 6p": 13, "Bi 6s": 1, "the rest": 5}, "states_at_the_fermi_level_per_eV_per_atom_of_its_element": {"Sc 3d": 0.42, "Zr 4d": 1.07, "Bi 6s": 0.004, "Bi 6p": 0.096}}, "ground_state": {"method": "r²SCAN+rVV10", "program": "our DFT code", "energy_above_hull_meV_per_atom": 43, "magnetic_order": "none"}, "notes_on_the_results": {"notes": ["Part of Sc 3d lies far down, among the s bands, which pull its lower mark down to −6.6 eV, so that isn't given as a value.", "Part of Zr 4d lies far down, among the s bands, which pull its lower mark down to −6.6 eV, so that isn't given as a value.", "Within 1.5 eV of the Fermi level the density of states, per eV and atom and averaged over about 0.1 eV, is highest (2.49) at +1.35 eV. Within 1.5 eV of the Fermi level it is lowest (0.14) at −0.65 eV."]}, "run_times": {"this_property": ["Our DFT code, r²SCAN+rVV10 single point with density of states (8 atoms, 225 k-points, 1,600-point k-mesh for the density of states): 25 s on 16 vCPUs (AMD EPYC)."]}}